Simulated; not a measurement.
{"formula": "MnScCr2Se6", "space_group": "R3", "property": "magnetic moments under pressure", "method": {"name": "r²SCAN, from cells of slightly less and more volume with the shape and atoms relaxed, at 0 K", "program": "dft", "known_error": "In our tests of r²SCAN on three strongly magnetic metals, the net moment's fall with pressure was within 12% of the measured one in two of them, but three times too small in YFe₂, and in 29 crystals whose d ln m/d ln V was 1 or more, another meta-GGA found no magnetic order in half, and typically differed by a factor of two in the rest."}, "notes": ["The remaining notes are on the crystal's structure and ground state.", "Without a U, r²SCAN can turn an insulating sulfide or selenide with moments into a metal, as r²SCAN did GaV₄S₈ in our tests, though most such metals had no gap in HSE06 either.", "r²SCAN can give a metal moments that are too large, or that the real one lacks, and can choose the wrong order."], "caution": "The crystal's structure or ground state is in some doubt; see the notes after the results.", "structure": {"cell": {"a": 6.483, "c": 17.591}, "sites": [["Mn", "3a", 0, 0, 0], ["Sc", "3a", 0, 0, 0.4991], ["Cr", "3a", 0, 0, 0.1868], ["Cr", "3a", 0, 0, 0.6845], ["Se", "9b", 0.0175, 0.3446, 0.2624], ["Se", "9b", 0.0333, 0.6841, 0.7594]], "relaxed_in": "r²SCAN", "starting_structure": "a calculated one from the Alexandria database"}, "values": {"log_moment_slope_with_log_volume": 0.59, "hydrostatic_bulk_modulus_GPa": 73.4}, "ground_state": {"method": "r²SCAN", "program": "dft", "energy_above_hull_meV_per_atom": 100, "magnetic_order": "ferromagnetic"}, "notes_on_the_results": {"notes": ["With 2% less and more volume (steps of 0.02 in ln V), and the shape and atoms relaxed, in the same magnetic order, the pressure changes by +1.53 and −1.40 GPa, which is a bulk modulus of 73.4 GPa. Each 1% of volume changes a by 0.35% and c by 0.31%.", "The integral of the spin density's size, which is 1.20 μB per atom, changes by −1.17% when squeezed and by +1.20% when stretched, so d ln m/d ln V is 0.59. The net moment doesn't change.", "The remaining notes are on the crystal's structure and ground state.", "The Mn ions lie on a symmetry axis and, by a rough count from the net moment, may have their d level partly filled, and no run started from a Jahn–Teller distortion that alternates from ion to ion. So r²SCAN could have missed a gap that needs such a distortion, or an order of the orbitals or charges."]}, "run_times": {"this_property": ["r²SCAN relaxation in a fixed cell, 5 runs (10 atoms, 432 k-points, spin-polarised): from 27 s (2 steps) to 55 s (4 steps) on 16 vCPUs (AMD EPYC), summing to 3.2 min."]}}